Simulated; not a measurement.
{"formula": "CaY2ZrAs4", "space_group": "P2/m", "property": "band gap", "method": {"name": "HSE06, without phonons or spin–orbit coupling", "program": "dft", "known_error": "In our tests HSE06 closed several narrow gaps, of up to 0.3 eV, and an optical one of 0.75 eV. A zero can also be false where the real crystal has a lower symmetry."}, "values": {"band_gap_eV": 0.0}, "structure": {"cell": {"a": 6.997, "b": 4.057, "c": 7.073, "beta": 109.06}, "sites": [["Ca", "1a", 0, 0, 0], ["Y", "1e", 0.5, 0.5, 0], ["Y", "1g", 0.5, 0, 0.5], ["Zr", "1f", 0, 0.5, 0.5], ["As", "2m", 0.2395, 0, 0.7374], ["As", "2n", 0.2464, 0.5, 0.2612]], "relaxed_in": "r²SCAN", "starting_structure": "a calculated one from the Alexandria database"}, "ground_state": {"method": "r²SCAN", "program": "dft", "energy_above_hull_meV_per_atom": 47, "band_gap_eV": 0.0, "magnetic_order": "none"}, "run_times": {"this_property": ["HSE06 single point with band energies (8 atoms, 80 k-points, bands at 7 k-points): 21 s on 16 vCPUs (AMD EPYC)."]}}